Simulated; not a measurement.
{"formula": "KZn(HPO4)(H2PO4)·H2O", "space_group": "P-1", "property": "electronic permittivity and Born charges", "method": {"name": "HSE06 perturbation theory, with the ions held, on the structure from r²SCAN", "program": "dft", "known_error": "In our tests of HSE06 on 19 crystals without moments, the electronic permittivity was typically 2% from the measured one, and at worst 35% too low, but no tested crystal was molecular or hydrogen-bonded."}, "notes": ["The indices and the reflectance, at normal incidence, hold well below the gap and above the vibrations, and the polarisability is by Clausius and Mossotti's relation. A single permittivity is a mean over directions, and the single index and the reflectance follow from the mean electronic permittivity. The principal indices are listed lowest first, and the birefringence is their spread.", "Tensors have x along a and y in the plane of a and b, and a Born tensor is that of the atom at its site's listed position, with a row for each direction of the field. An element's sites are numbered in the structure's order.", "The structure's stability wasn't tested in HSE06.", "The remaining notes are on the crystal's structure and ground state.", "The gap in r²SCAN is typically 20 to 30% too narrow, by our tests."], "caution": "The crystal's structure or ground state is in some doubt; see the notes after the results.", "structure": {"cell": {"a": 7.576, "b": 7.809, "c": 7.928, "alpha": 64.64, "beta": 84.81, "gamma": 72.64}, "sites": [["K", "2i", 0.1374, 0.2776, 0.2202], ["Zn", "2i", 0.2595, 0.7321, 0.03], ["H", "2i", 0.1429, 0.7861, 0.4314], ["H", "2i", 0.2034, 0.4209, 0.5703], ["H", "2i", 0.4436, 0.8323, 0.2748], ["H", "2i", 0.4729, 0.7977, 0.542], ["H", "2i", 0.4576, 0.0203, 0.7318], ["P", "2i", 0.0804, 0.1792, 0.7405], ["P", "2i", 0.3799, 0.5488, 0.7452], ["O", "2i", 0.0298, 0.6993, 0.1578], ["O", "2i", 0.0479, 0.9007, 0.3351], ["O", "2i", 0.1615, 0.3122, 0.5608], ["O", "2i", 0.2359, 0.0036, 0.86], ["O", "2i", 0.2594, 0.5655, 0.9068], ["O", "2i", 0.2623, 0.585, 0.5807], ["O", "2i", 0.436, 0.932, 0.3218], ["O", "2i", 0.4747, 0.6546, 0.1865], ["O", "2i", 0.4843, 0.7133, 0.6812]], "relaxed_in": "r²SCAN", "starting_structure": "a measured one from the Crystallography Open Database"}, "values": {"electronic_permittivity": 2.28, "refractive_index": 1.51, "principal_refractive_indices": [1.502, 1.507, 1.525], "birefringence": 0.023, "reflectance_below_the_gap": 0.041, "electronic_polarisability_Å3_per_formula_unit": 14.5, "electronic_permittivity_tensor": [[2.27, -0.01, 0.03], [-0.01, 2.28, -0.02], [0.03, -0.02, 2.3]], "born_charges_e": [{"site": "K", "mean": 1.23, "tensor": [[1.24, 0.02, 0], [0.03, 1.27, 0.01], [0.01, 0, 1.18]]}, {"site": "Zn", "mean": 2.11, "tensor": [[2.04, -0.19, 0.1], [-0.22, 2.11, -0.08], [0.01, 0.03, 2.16]]}, {"site": "H1", "mean": 0.82, "tensor": [[0.75, -0.46, 0.57], [-0.23, 0.56, -0.35], [0.53, -0.62, 1.16]]}, {"site": "H2", "mean": 0.87, "tensor": [[1.0, 0.88, 0.04], [0.68, 1.31, 0.03], [-0.01, -0.05, 0.32]]}, {"site": "H3", "mean": 0.6, "tensor": [[0.39, 0.13, 0.07], [0.17, 0.99, 0.23], [0.07, 0.24, 0.41]]}, {"site": "H4", "mean": 0.76, "tensor": [[0.35, 0.05, -0.26], [0.02, 0.39, -0.27], [-0.06, -0.21, 1.54]]}, {"site": "H5", "mean": 0.54, "tensor": [[0.82, 0.03, -0.22], [0.01, 0.44, -0.03], [-0.22, -0.03, 0.37]]}, {"site": "P1", "mean": 3.25, "tensor": [[3.27, -0.32, -0.22], [-0.35, 3.24, -0.45], [0.31, 0.15, 3.24]]}, {"site": "P2", "mean": 3.31, "tensor": [[3.23, -0.3, 0.39], [-0.28, 3.24, 0.41], [-0.14, -0.09, 3.47]]}, {"site": "O1", "mean": -1.55, "tensor": [[-1.53, 0.45, 0.46], [0.4, -1.67, -0.36], [0.4, -0.49, -1.45]]}, {"site": "O2", "mean": -1.4, "tensor": [[-1.62, -0.11, -0.58], [-0.11, -1.16, 0.07], [-0.7, 0.05, -1.43]]}, {"site": "O3", "mean": -1.46, "tensor": [[-1.52, -0.58, 0.51], [-0.5, -1.44, 0.36], [0.3, 0.18, -1.44]]}, {"site": "O4", "mean": -1.59, "tensor": [[-1.45, 0.43, -0.12], [0.42, -1.78, 0.76], [-0.17, 0.61, -1.56]]}, {"site": "O5", "mean": -1.6, "tensor": [[-1.29, 0.2, 0.24], [0.27, -1.66, -0.72], [0.34, -0.6, -1.85]]}, {"site": "O6", "mean": -1.72, "tensor": [[-1.78, -0.25, -0.88], [-0.32, -1.48, -0.15], [-0.61, 0.18, -1.9]]}, {"site": "O7", "mean": -1.11, "tensor": [[-0.97, -0.13, 0.12], [-0.1, -1.12, 0.08], [0.02, 0.06, -1.23]]}, {"site": "O8", "mean": -1.65, "tensor": [[-1.6, 0.53, -0.53], [0.52, -1.98, 0.18], [-0.47, 0.2, -1.37]]}, {"site": "O9", "mean": -1.42, "tensor": [[-1.33, -0.39, 0.32], [-0.4, -1.27, 0.28], [0.38, 0.4, -1.65]]}]}, "ground_state": {"method": "r²SCAN", "program": "dft", "energy_above_hull_meV_per_atom": 0, "magnetic_order": "none"}, "notes_on_the_results": {"notes": ["The remaining notes are on the crystal's structure and ground state.", "Learned potentials relaxed some other structures of this formula and put them higher, and DFT didn't calculate them, so one may still be lower."]}, "run_times": {"this_property": ["HSE06 single point (36 atoms, 8 k-points): 23 s on 16 vCPUs (Intel Xeon).", "HSE06 DFPT permittivity and Born charges with their ground state (36 atoms, 8 k-points, further k-points of its own for the field's response): 2.5 min on 16 vCPUs (Intel Xeon).", "Together these used 47 vCPU-minutes."]}}